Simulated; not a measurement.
{"material": "amorphous Hf₀.₆Sc₀.₄O₁.₃₁N₀.₃₃ on GaN", "family": "amorphous insulators on GaN and silicon carbide", "design": {"channel": "GaN", "host": "Hf", "guest": "Sc", "share": 0.4, "nitrogen": 0.2}, "what": "one cell of amorphous Hf₀.₆Sc₀.₄O₁.₃₁N₀.₃₃", "formula": "Hf24Sc16N14O51", "method": "Quenched from the melt with the learned potential PET-MAD, which also gave the vibrations, and relaxed with its cell in r²SCAN (our DFT code). The gap with vibrations is from one snapshot, so its difference from the gap at rest is noisy. A gap is at Γ. It passes over one filled level for every 20 anions, and up to as many empty ones that are spread over fewer than ten atoms. The optical permittivity is from r²SCAN in VASP.", "check_against_measurements": {"summary": "Barriers for holes were compared with 18 photoemission values from three groups, mostly of simple oxides on GaN. A change of insulator within one group's values was 0.63 eV off, against 1.03 eV for predicting no change, but among the metal oxides alone it was hardly better than predicting no change. Barriers for electrons failed the same check (1.6 eV off, no better than no change), and oxynitrides, the interface's own dipole and the other properties are unchecked.", "properties": {"barrier for holes": {"bar": "missed, with an error in a change of 0.63 eV, where 0.5 was allowed and predicting no change gives 1.03", "least_change_taken_as_resolved": "0.65 eV"}}, "failed": {"barrier for electrons": "an error in a change of 1.63 eV, against a bar of 0.50 and 1.60 for predicting no change"}}, "known_limit": "Against 12 measured cases on GaN and SiC, ten of this method's conduction edges were within about 0.8 eV, as often high as low. MgO's was about 3 eV too low, and that of an oxide of Al and Ti 1.5 eV too high. So a change in the barrier for electrons between insulators was no better than predicting none.", "caveats": ["By our own rule, a cell is partly crystallised if its cations' strongest Bragg peak is over half a perfect crystal's. Glassy ones have 0.15 to 0.4 of it, and some lie between.", "The hybrid's gaps of these glasses can miss those of real films by about 2 eV either way. Silica's is 9.9 eV against a measured 8.9 (Afanas'ev and Stesmans, 2000), and MgO's barriers on GaN are 2.3 eV for holes and 0.1 for electrons, against a measured 1.2 and 2.8 (Supardan and colleagues, 2019)."], "quench_ps": 13.8, "partly_crystallised": false, "density_g_cm3": 7.273, "optical_permittivity_zz": 4.797, "gap_ev": {"r2scan": 3.253, "hse06": 4.13, "dielectric_dependent_pbe0": 4.536, "dielectric_dependent_pbe0_with_vibrations": 4.187}, "cations": {"Hf": {"anions_around": 6.125, "median_bond_angstrom": 2.12}, "Sc": {"anions_around": 6.0, "median_bond_angstrom": 2.142}}, "largest_force_left_ev_angstrom": 0.04, "structure_from_learned_potential": {"lattice_angstrom": [[11.117, 0.0, 0.0], [0.0, 11.117, 0.0], [0.0, 0.0, 11.117]], "sites_fractional": [["O", 0.9232, 0.6836, 0.6993], ["Hf", 0.0858, 0.7928, 0.6874], ["Sc", 0.1652, 0.7755, 0.3587], ["Sc", 0.3126, 0.3463, 0.994], ["Hf", 0.4026, 0.8459, 0.578], ["Hf", 0.895, 0.6485, 0.5183], ["N", 0.038, 0.8423, 0.2314], ["O", 0.7288, 0.2246, 0.1465], ["O", 0.0441, 0.0416, 0.4142], ["N", 0.4677, 0.9824, 0.1338], ["O", 0.5466, 0.9601, 0.3889], ["O", 0.4802, 0.9985, 0.6375], ["Sc", 0.5541, 0.543, 0.961], ["Sc", 0.603, 0.1099, 0.5158], ["O", 0.8982, 0.1011, 0.85], ["Sc", 0.8707, 0.1264, 0.0397], ["Hf", 0.8628, 0.676, 0.874], ["Sc", 0.7704, 0.385, 0.0203], ["Hf", 0.8078, 0.2058, 0.3156], ["Hf", 0.3752, 0.323, 0.5162], ["O", 0.393, 0.694, 0.6747], ["O", 0.0181, 0.9758, 0.6606], ["O", 0.2515, 0.0645, 0.235], ["N", 0.7111, 0.0182, 0.0364], ["N", 0.7376, 0.8067, 0.8396], ["Hf", 0.0319, 0.3558, 0.1271], ["Hf", 0.3757, 0.8198, 0.046], ["O", 0.7818, 0.989, 0.6083], ["O", 0.3789, 0.5112, 0.9717], ["Sc", 0.4172, 0.5687, 0.3618], ["N", 0.0252, 0.227, 0.6239], ["O", 0.0216, 0.9995, 0.0378], ["Sc", 0.18, 0.0647, 0.5389], ["O", 0.5642, 0.5013, 0.7768], ["O", 0.1796, 0.1295, 0.8462], ["Hf", 0.8578, 0.7972, 0.2461], ["O", 0.19, 0.2345, 0.0887], ["Hf", 0.5917, 0.1174, 0.9272], ["Sc", 0.8034, 0.3876, 0.5172], ["O", 0.868, 0.6343, 0.3208], ["O", 0.9229, 0.3109, 0.3964], ["O", 0.5274, 0.9458, 0.8711], ["N", 0.4048, 0.3773, 0.3352], ["Sc", 0.5559, 0.3167, 0.2333], ["Hf", 0.1695, 0.2719, 0.7281], ["O", 0.7691, 0.1903, 0.5065], ["O", 0.2275, 0.7289, 0.9903], ["O", 0.7319, 0.5607, 0.5554], ["O", 0.7539, 0.5464, 0.9288], ["Hf", 0.8438, 0.159, 0.6829], ["O", 0.5934, 0.614, 0.3385], ["O", 0.6277, 0.3031, 0.9261], ["O", 0.0191, 0.6247, 0.9597], ["O", 0.2987, 0.1665, 0.6559], ["O", 0.1255, 0.3707, 0.2895], ["Hf", 0.2711, 0.2656, 0.2653], ["O", 0.7854, 0.3333, 0.6933], ["Hf", 0.3766, 0.9363, 0.2966], ["Hf", 0.0486, 0.0141, 0.856], ["O", 0.6201, 0.4619, 0.1234], ["O", 0.8018, 0.8094, 0.4386], ["O", 0.1685, 0.6368, 0.7393], ["Hf", 0.5632, 0.6045, 0.6323], ["O", 0.288, 0.953, 0.9535], ["N", 0.676, 0.8315, 0.2156], ["N", 0.0332, 0.7842, 0.5074], ["O", 0.8771, 0.4458, 0.1587], ["O", 0.9713, 0.4897, 0.5213], ["O", 0.8209, 0.0148, 0.3132], ["O", 0.248, 0.9035, 0.6878], ["Hf", 0.6476, 0.9186, 0.7242], ["Sc", 0.7377, 0.5226, 0.2567], ["Hf", 0.2716, 0.5723, 0.598], ["Sc", 0.0652, 0.0306, 0.2298], ["O", 0.4105, 0.1709, 0.9076], ["N", 0.2368, 0.2131, 0.4357], ["O", 0.5288, 0.7216, 0.0088], ["O", 0.8549, 0.769, 0.0565], ["N", 0.6623, 0.1233, 0.7593], ["N", 0.304, 0.7974, 0.2136], ["O", 0.6076, 0.1639, 0.3312], ["O", 0.706, 0.3771, 0.3518], ["O", 0.9251, 0.2933, 0.9874], ["Hf", 0.9203, 0.9405, 0.4948], ["Hf", 0.6367, 0.0148, 0.214], ["Hf", 0.0828, 0.3368, 0.473], ["Sc", 0.3233, 0.0941, 0.0597], ["N", 0.439, 0.5082, 0.5374], ["O", 0.5318, 0.2609, 0.5836], ["O", 0.4322, 0.7635, 0.4144], ["O", 0.1648, 0.4619, 0.0655], ["N", 0.2191, 0.3998, 0.595], ["O", 0.9614, 0.1809, 0.1972], ["Hf", 0.6764, 0.8382, 0.0093], ["Hf", 0.1879, 0.5694, 0.9213], ["N", 0.5944, 0.7898, 0.5935], ["O", 0.2366, 0.6226, 0.4312], ["Hf", 0.6169, 0.7839, 0.3976], ["Sc", 0.3513, 0.037, 0.7887], ["Sc", 0.617, 0.3182, 0.7452], ["Sc", 0.0583, 0.7956, 0.0432], ["O", 0.0284, 0.834, 0.8589], ["O", 0.2104, 0.3963, 0.8486], ["O", 0.4155, 0.2516, 0.1315], ["O", 0.2686, 0.9215, 0.4515]]}, "structure_after_r2scan": {"lattice_angstrom": [[10.907, 0.149, 0.053], [0.149, 11.315, 0.198], [0.053, 0.198, 11.133]], "sites_fractional": [["O", 0.9169, 0.685, 0.703], ["Hf", 0.0793, 0.7971, 0.6904], ["Sc", 0.1648, 0.7773, 0.3639], ["Sc", 0.3192, 0.3466, 0.9887], ["Hf", 0.3985, 0.846, 0.5818], ["Hf", 0.8923, 0.6444, 0.5251], ["N", 0.0335, 0.8394, 0.2353], ["O", 0.7296, 0.2275, 0.1494], ["O", 0.0417, 0.0396, 0.412], ["N", 0.4672, 0.982, 0.1332], ["O", 0.5423, 0.9588, 0.3903], ["O", 0.4763, 0.9949, 0.641], ["Sc", 0.557, 0.5549, 0.9601], ["Sc", 0.6082, 0.1086, 0.5211], ["O", 0.9091, 0.1046, 0.852], ["Sc", 0.874, 0.1314, 0.037], ["Hf", 0.8631, 0.6779, 0.8799], ["Sc", 0.7689, 0.3846, 0.0183], ["Hf", 0.8109, 0.2085, 0.317], ["Hf", 0.3785, 0.3237, 0.5146], ["O", 0.3837, 0.69, 0.6704], ["O", 0.9999, 0.9786, 0.6562], ["O", 0.2482, 0.0664, 0.2354], ["N", 0.7149, 0.023, 0.0396], ["N", 0.7376, 0.8111, 0.8483], ["Hf", 0.0348, 0.355, 0.1219], ["Hf", 0.3727, 0.8252, 0.0484], ["O", 0.7681, 0.9842, 0.5975], ["O", 0.3823, 0.5121, 0.9652], ["Sc", 0.4168, 0.5704, 0.36], ["N", 0.0349, 0.2214, 0.6145], ["O", 0.0233, 0.0006, 0.042], ["Sc", 0.1704, 0.0728, 0.5405], ["O", 0.567, 0.4987, 0.7779], ["O", 0.1796, 0.1328, 0.8424], ["Hf", 0.858, 0.7823, 0.2454], ["O", 0.1942, 0.2378, 0.085], ["Hf", 0.5937, 0.1152, 0.924], ["Sc", 0.8028, 0.3846, 0.5164], ["O", 0.8677, 0.6234, 0.3244], ["O", 0.9226, 0.3171, 0.3918], ["O", 0.5266, 0.9466, 0.8777], ["N", 0.4039, 0.382, 0.3317], ["Sc", 0.5577, 0.318, 0.2311], ["Hf", 0.1697, 0.276, 0.7277], ["O", 0.7769, 0.1871, 0.5057], ["O", 0.2338, 0.7266, 0.9901], ["O", 0.7285, 0.5566, 0.5554], ["O", 0.7544, 0.5473, 0.9273], ["Hf", 0.8516, 0.1443, 0.6792], ["O", 0.5933, 0.619, 0.335], ["O", 0.6386, 0.2917, 0.9238], ["O", 0.0241, 0.6269, 0.9653], ["O", 0.3049, 0.1756, 0.6569], ["O", 0.126, 0.3709, 0.2834], ["Hf", 0.275, 0.2675, 0.2639], ["O", 0.7935, 0.3209, 0.6897], ["Hf", 0.3742, 0.9373, 0.2979], ["Hf", 0.0598, 0.0098, 0.8651], ["O", 0.618, 0.4633, 0.1197], ["O", 0.8018, 0.8017, 0.4371], ["O", 0.1636, 0.6393, 0.7378], ["Hf", 0.5573, 0.601, 0.6324], ["O", 0.2763, 0.9581, 0.9569], ["N", 0.677, 0.8383, 0.2205], ["N", 0.0328, 0.782, 0.5121], ["O", 0.8754, 0.4443, 0.1542], ["O", 0.97, 0.4865, 0.5257], ["O", 0.8175, 0.0195, 0.3186], ["O", 0.2381, 0.9117, 0.6955], ["Hf", 0.6451, 0.9137, 0.7249], ["Sc", 0.7367, 0.5196, 0.2549], ["Hf", 0.2631, 0.569, 0.5936], ["Sc", 0.0636, 0.0277, 0.2301], ["O", 0.4098, 0.1726, 0.9065], ["N", 0.242, 0.2129, 0.434], ["O", 0.5292, 0.7251, 0.0158], ["O", 0.8531, 0.7625, 0.0605], ["N", 0.6657, 0.1179, 0.755], ["N", 0.3018, 0.8029, 0.2158], ["O", 0.6072, 0.1645, 0.3364], ["O", 0.7017, 0.3763, 0.3517], ["O", 0.9288, 0.2969, 0.9843], ["Hf", 0.9133, 0.9371, 0.4864], ["Hf", 0.6399, 0.0205, 0.2188], ["Hf", 0.0842, 0.3397, 0.4679], ["Sc", 0.3229, 0.096, 0.06], ["N", 0.4362, 0.5068, 0.5366], ["O", 0.5398, 0.263, 0.5834], ["O", 0.4282, 0.7634, 0.42], ["O", 0.1695, 0.4583, 0.0578], ["N", 0.2172, 0.3997, 0.5885], ["O", 0.9648, 0.1819, 0.196], ["Hf", 0.6728, 0.8465, 0.0159], ["Hf", 0.1964, 0.5714, 0.9173], ["N", 0.5918, 0.7863, 0.5992], ["O", 0.2332, 0.6184, 0.4248], ["Hf", 0.6143, 0.7833, 0.3989], ["Sc", 0.351, 0.0428, 0.7868], ["Sc", 0.6232, 0.3151, 0.7436], ["Sc", 0.0617, 0.7882, 0.0455], ["O", 0.0237, 0.8349, 0.8635], ["O", 0.218, 0.401, 0.8409], ["O", 0.4222, 0.2488, 0.1314], ["O", 0.2649, 0.9235, 0.4553]]}, "run_times": ["r²SCAN and HSE06 on the channel's crystal in our DFT code (4 atoms): 11 s on 16 vCPUs (Intel Xeon).", "melt, quench and vibrations of the glass with PET-MAD, 6 runs (105 atoms): 1,985 to 2,296 s each on 4 vCPUs (AMD EPYC).", "r²SCAN relaxation of the glass in our DFT code, 6 runs (105 atoms): 165 to 854 s each on 16 vCPUs (AMD EPYC, Intel Xeon).", "levels of the glass in our DFT code, once with HSE06 and twice with dielectric-dependent PBE0, 6 runs (105 atoms): 443 to 799 s each on 16 vCPUs (AMD EPYC, Intel Xeon).", "melt and quench of the insulator on the channel with PET-MAD, 10 runs (287 atoms): 928 to 1,371 s each on 16 vCPUs (AMD EPYC, Intel Xeon).", "r²SCAN relaxation of the stack in our DFT code, 10 runs (377 atoms): 457 to 1,034 s each on 16 vCPUs (AMD EPYC, Intel Xeon)."]}